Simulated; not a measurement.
{"formula": "ZrSe2Br2", "space_group": "C2/m", "property": "relaxed structure and formation energy", "method": {"name": "r²SCAN+rVV10", "program": "dft", "known_error": "On layered crystals in our tests, it missed measured formation enthalpies by 0.08 eV per atom and volumes by 1.9% on average. Its competing phases and elements may have used any of our builds. Put on one zero, their energies agreed within 0.13 meV per atom in nine of ten, but about one magnetic run in fifty ended in another state."}, "notes": ["A learned potential took the relaxation's first steps, and DFT finished it. No distortion of lower symmetry was looked for, except any that an order of spins or orbitals brings, so the crystal may be unstable against one.", "The hull is built from a list of measured and predicted phases of these elements, in the same method. Most of those were relaxed by a learned potential and then loosely by DFT, which in a few left the potential's cell as it was.", "In our tests the cohesive energies of 22 transition metals missed by 0.4 eV per atom on average, and a compound carries its elements' errors in proportion.", "A label such as Se1 counts that element's sites, in the structure's order.", "The gap in r²SCAN+rVV10 is typically 20 to 30% too narrow, by our tests."], "values": {"formation_energy_eV_per_atom": -1.298, "energy_above_hull_meV_per_atom": 0, "cohesive_energy_eV_per_atom": 4.17, "band_gap_eV": 1.35, "gap_is_direct": false, "least_direct_gap_eV": 1.37, "density_g_per_cm3": 4.94, "volume_Å3_per_atom": 27.51, "magnetic_order": "none", "dimensions_of_bonding": 2, "is_polar": false, "nearest_neighbours_Å": {"Se–Se": 2.33, "Zr–Br": 2.71}, "neighbours": {"Zr": "4 Br (2 at 2.71 and 2 at 2.83 Å) and 4 Se (2 at 2.74 and 2 at 2.78 Å)", "Se1": "1 Se at 2.33 Å and 2 Zr at 2.78 Å", "Se2": "1 Se at 2.33 Å and 2 Zr at 2.74 Å", "Br": "2 Zr at 2.71 and 2.83 Å (103° apart)"}, "shortest_distances_of_other_pairs_Å": {"Zr–Zr": 3.52}, "lowest_mixture_of_other_formulas": [{"formula": "ZrBr4", "space_group": "P2/c", "share_of_atoms": 0.5, "formation_energy_eV_per_atom": -1.582, "structure_is_by_analogy": true}, {"formula": "ZrSe3", "space_group": "P2_1/m", "share_of_atoms": 0.4, "formation_energy_eV_per_atom": -1.243, "structure_is_from": "the Materials Project"}, {"formula": "Se", "share_of_atoms": 0.1}], "energy_above_that_mixture_meV_per_atom": -10}, "structure": {"cell": {"a": 6.765, "b": 12.475, "c": 7.015, "beta": 111.69}, "sites": [["Zr", "4g", 0, 0.1412, 0], ["Se", "4i", 0.1367, 0, 0.329], ["Se", "4i", 0.3339, 0, 0.1184], ["Br", "8j", 0.2279, 0.2114, 0.7569]], "relaxed_in": "r²SCAN+rVV10", "before_relaxation": {"source": "a calculated one, made by putting other elements into a structure from the Materials Project or the Crystallography Open Database and relaxing it with the learned potential PET-OMat", "space_group": "C2/m", "cell": {"a": 6.859, "b": 12.59, "c": 7.606, "beta": 109.2}, "sites": [["Zr", "4g", 0, 0.1419, 0], ["Se", "4i", 0.1194, 0, 0.2988], ["Se", "4i", 0.3233, 0, 0.1034], ["Br", "8j", 0.2336, 0.213, 0.7762]]}}, "notes_on_the_results": {"notes": ["Through its 4 Se and 4 Br, Zr shares a face with 1 Zr, and edges with 2 Zr.", "The strongest bonds, judged by their lengths, form layers, and the shortest contact between those is Se–Se at 3.53 Å.", "The formation energy is relative to ω-Zr (lower in r²SCAN+rVV10 than its usual form), trigonal Se and solid Br₂.", "Another structure of this formula, one from OQMD in space group P-1, lies 2 meV per atom above the crystal, which counts as a tie, and has nearly the same volume.", "No moments survive from a start with parallel spins.", "The band gap is indirect, from a point near k = (0.38, 0, −0.41) to a point near k = (0.52, 0.01, −0.56). At their nearest, the two edges' k-points lie 0.16 Å⁻¹ apart. The least direct gap lies at a point near k = (0.52, 0.01, −0.56). Here k is in the reciprocal axes of the conventional cell."]}, "run_times": {"relaxation_and_ground_state": ["The learned potential PET-MAD, first guess at the structure, which DFT may not use (10 atoms): 12 s on 4 vCPUs (Intel Xeon).", "r²SCAN+rVV10 single point (10 atoms, 36 k-points, spin-polarised): 14 s on 4 vCPUs (AMD EPYC).", "r²SCAN+rVV10 relaxation, 2 runs (10 atoms): 10 s (36 k-points, 9 steps) and 18 s (180 k-points, 2 steps) on 16 vCPUs.", "r²SCAN+rVV10 single point with band energies (10 atoms, 36 k-points, bands at 70 k-points): 26 s on 16 vCPUs (Intel Xeon).", "r²SCAN+rVV10 single point with band energies, 2 runs (10 atoms, 36 k-points): 13 s (bands at 28 k-points) and 15 s (bands at 34 k-points) on 4 vCPUs (AMD EPYC).", "Together these used 18 vCPU-minutes."]}}